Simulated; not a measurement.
{"material": "V₃B₂ on Si(111)", "family": "metallic compounds on silicon and germanium", "design": {"semiconductor": "Si", "face": "(111)", "contact": "V3B2"}, "name": "V₃B₂ on Si(111)", "semiconductor": "Si", "semiconductor_face": "(111)", "contact": "V3B2", "contact_structure": "relaxed from COD 1510850", "contact_space_group": "P4/mbm", "spin": "none, so any magnetic order is left out", "terminating_element": null, "segregated_element": null, "method": "Periodic cells of alternating semiconductor and contact, each with two interfaces and its own orientation of the contact, which takes the strain. The learned potential PET-MAD chose each cell's endings and arrangement. Our DFT code then relaxed all but the semiconductor's middle in r²SCAN (PAW, 480 eV). A barrier joins r²SCAN's Fermi level to the bulk's HSE06 band edges through the electrostatic potential in that middle, with spin–orbit coupling in the valence edge. It and the interface energy are means of the cell's two interfaces. The interface energy is against the bulk semiconductor and the strained contact, whose strain energy is the learned potential's, at the chemical potentials given, which are in the middle of any range that is left free, and against the pure element for any added atoms. That with no reservoir has each cell at the potentials that favour it least, of those that the two crystals allow. A relaxation has settled once its forces are under 0.12 eV/Å and the next step promises under 0.03 eV, or once they are under 0.35 eV/Å and two steps have gained under 0.03 eV.", "check_against_measurements": {"summary": "This method failed its comparison with measurements on such contacts. Against published barriers of 12 compound contacts on Si and Ge, half of them sputtered nitrides and most with one reading, it was 0.30 eV off (root mean square). The difference between two contacts was 0.36 eV off, which is worse than the 0.26 eV of predicting none, and had the right sign in only 7 of 18 pairs that differ by 0.2 eV or more. Three of the nitrides, including the worst miss, had an amorphous layer at the interface, which the calculation lacks, but it fails without them too. SiGe and interface energies are unchecked. So these values are this method's, and aren't known to be a real contact's.", "properties": {}}, "notes": ["every interface is clean and at 0 K; the search lets the outer 3 to 4 Å of each crystal mix, which for a reactive metal can take up most or all of the contact, as that may be only 11 Å thick", "the search is short and can miss the lowest arrangement, and the barriers have no image lowering or band bending", "the k-mesh is shifted to leave out the zone's centre, so states at a band's very edge aren't sampled; a negative barrier means that the Fermi level lies in the band, and its size is rough", "VASP supplied the band edges' small steps from the k-mesh to the true extrema, and the spin–orbit shift"], "caution": "Some of these results are doubtful; see the notes after them.", "electron_barrier_eV": 0.45, "hole_barrier_eV": 0.67, "hse06_band_gap_eV": 1.12, "interface_energy_J_per_m2": 1.44, "interface_energy_with_no_reservoir_J_per_m2": 1.91, "values_are": "means over the cells", "cells_without_a_result": 0, "barrier_standard_error_eV": 0.1, "barrier_standard_error_is": "from the 0.14 eV by which such a contact's cells usually scatter", "chemical_potentials_against_the_elements_eV": {"Si": 0.0, "V": -0.66, "B": -0.99}, "cells": [{"contact_face": "(101)", "contact_strains_percent": [3.4, 1.2], "area_angstrom2": 76.9, "formula": "B34Si95V59", "electron_barrier_eV": 0.51, "hole_barrier_eV": 0.61, "interface_energy_J_per_m2": 1.4, "k_mesh": [4, 2, 1], "largest_force_eV_per_angstrom": 0.025, "relaxation_settled": true, "thickest_mixed_layer_angstrom": 1.7, "contact_atoms": 93, "contact_atoms_over_3.6_angstrom_from_the_semiconductors": 50, "structure_from_the_learned_potential": {"lattice_angstrom": [[0.0, 6.662, 0.0], [-11.539, 0.0, 0.0], [2.099, 1.391, 36.369]], "species": ["V", "V", "B", "B", "V", "V", "V", "V", "B", "B", "V", "V", "B", "B", "V", "V", "V", "V", "B", "B", "V", "V", "V", "V", "Si", "Si", "V", "Si", "Si", "Si", "Si", "Si", "Si", "Si", "Si", "Si", "Si", "Si", "Si", "Si", "Si", "Si", "Si", "Si", "Si", "Si", "Si", "Si", "Si", "Si", "Si", "Si", "Si", "Si", "Si", "Si", "Si", "Si", "Si", "Si", "Si", "Si", "Si", "Si", "Si", "Si", "Si", "Si", "Si", "Si", "Si", "Si", "Si", "Si", "Si", "Si", "Si", "Si", "Si", "Si", "Si", "Si", "Si", "Si", "Si", "Si", "Si", "Si", "Si", "Si", "Si", "Si", "Si", "Si", "Si", "Si", "Si", "Si", "Si", "Si", "Si", "Si", "Si", "Si", "Si", "Si", "Si", "Si", "Si", "Si", "Si", "V", "Si", "Si", "Si", "Si", "Si", "V", "Si", "Si", "Si", "Si", "V", "V", "V", "V", "B", "B", "V", "V", "B", "B", "V", "V", "V", "V", "B", "B", "V", "V", "B", "B", "V", "V", "V", "V", "B", "B", "V", "V", "B", "B", "V", "V", "V", "V", "B", "B", "V", "V", "B", "B", "V", "V", "V", "V", "B", "B", "V", "V", "B", "B", "V", "V", "V", "V", "B", "B", "V", "V", "B", "B", "V", "V", "V", "V", "B", "B"], "cartesian_positions_angstrom": [[-6.449, 5.556, -15.104], [-0.688, 5.58, -15.045], [-8.699, 6.139, -14.807], [-2.92, 6.136, -14.731], [-5.404, 3.118, -14.64], [-11.215, 3.16, -14.617], [-8.335, 3.91, -14.268], [-2.54, 3.909, -14.218], [-5.803, 0.901, -14.103], [-0.056, 0.954, -14.018], [-9.346, 1.51, -13.757], [-3.553, 1.473, -13.641], [-7.118, 2.068, -13.529], [-1.322, 2.112, -13.434], [-10.388, 5.769, -13.368], [-4.622, 5.731, -13.314], [-7.435, 6.557, -12.982], [-1.672, 6.545, -12.837], [-4.274, 3.452, -12.797], [-10.013, 3.498, -12.8], [-6.459, 4.05, -12.571], [-0.565, 4.186, -12.317], [-5.562, 1.585, -12.048], [-11.23, 1.812, -11.982], [-8.626, 4.788, -11.859], [-2.858, 4.598, -11.81], [-8.249, 2.463, -11.664], [-9.398, 0.37, -11.419], [-5.754, 5.77, -11.077], [-3.574, 0.137, -10.999], [-3.806, 2.584, -10.917], [-0.059, 6.207, -10.797], [-10.296, 3.653, -10.572], [-1.532, 2.924, -10.448], [-7.289, 0.694, -10.314], [-6.174, 3.258, -10.3], [-3.774, 6.666, -8.47], [-0.019, 6.582, -8.377], [-9.688, 3.348, -8.282], [-1.855, 3.287, -8.167], [-7.671, 0.057, -8.118], [-5.793, 3.35, -8.061], [-3.803, 4.478, -7.515], [-9.676, 1.113, -7.503], [-1.9, 1.048, -7.482], [-5.675, 1.086, -7.448], [-7.756, 4.458, -7.457], [-11.537, 4.453, -7.404], [-5.77, 1.11, -5.104], [-7.693, 4.442, -5.104], [-1.923, 1.11, -5.104], [-3.846, 4.442, -5.104], [-9.616, 1.11, -5.104], [0.0, 4.442, -5.104], [-3.846, 2.221, -4.318], [-5.77, 5.552, -4.318], [0.0, 2.221, -4.318], [-1.923, 5.552, -4.318], [-7.693, 2.221, -4.318], [-9.616, 5.552, -4.318], [-3.846, 2.221, -1.963], [-5.77, 5.552, -1.963], [0.0, 2.221, -1.963], [-1.923, 5.552, -1.963], [-7.693, 2.221, -1.963], [-9.616, 5.552, -1.963], [-1.923, 3.331, -1.178], [-3.846, 6.662, -1.178], [-9.616, 3.331, -1.178], [0.0, 6.662, -1.178], [-5.77, 3.331, -1.178], [-7.693, 6.662, -1.178], [-1.923, 3.331, 1.178], [-3.846, 6.662, 1.178], [-9.616, 3.331, 1.178], [0.0, 6.662, 1.178], [-5.77, 3.331, 1.178], [-7.693, 6.662, 1.178], [0.0, 4.442, 1.963], [-1.923, 1.11, 1.963], [-7.693, 4.442, 1.963], [-9.616, 1.11, 1.963], [-3.846, 4.442, 1.963], [-5.77, 1.11, 1.963], [0.0, 4.442, 4.318], [-1.923, 1.11, 4.318], [-7.693, 4.442, 4.318], [-9.616, 1.11, 4.318], [-3.846, 4.442, 4.318], [-5.77, 1.11, 4.318], [-9.616, 5.552, 5.104], [0.0, 2.221, 5.104], [-5.77, 5.552, 5.104], [-7.693, 2.221, 5.104], [-1.923, 5.552, 5.104], [-3.846, 2.221, 5.104], [-5.707, 5.633, 7.406], [-0.133, 2.2, 7.428], [-7.691, 2.221, 7.462], [-9.604, 5.619, 7.511], [-1.943, 5.462, 7.53], [-3.794, 2.221, 7.499], [-9.701, 3.314, 7.987], [-5.748, 3.386, 8.066], [-7.588, 0.022, 8.329], [-0.065, 0.018, 8.308], [-3.796, 0.017, 8.378], [-1.943, 3.256, 8.532], [-10.039, 3.691, 10.202], [-5.756, 4.037, 10.259], [-0.92, 0.063, 10.556], [-3.142, 1.548, 10.577], [-6.927, 6.44, 10.626], [-4.414, 5.969, 10.756], [-10.095, 5.921, 10.971], [-7.985, 4.225, 11.147], [-2.959, 3.86, 11.342], [-0.539, 4.407, 11.607], [-5.024, 2.622, 11.937], [-10.618, 2.467, 12.074], [-1.416, 1.902, 12.222], [-7.382, 1.96, 12.311], [-2.514, 6.2, 12.428], [-8.29, 6.276, 12.62], [-5.395, 0.357, 12.816], [-11.158, 0.273, 12.91], [-7.878, 4.088, 13.165], [-2.103, 4.125, 13.179], [-10.132, 4.621, 13.348], [-4.377, 4.688, 13.308], [-0.824, 5.221, 13.65], [-6.603, 5.228, 13.653], [-3.333, 2.259, 13.79], [-9.114, 2.243, 13.971], [-0.448, 3.027, 14.243], [-6.184, 3.034, 14.247], [-3.72, 6.696, 14.302], [-9.505, 6.678, 14.402], [-1.481, 0.611, 14.602], [-7.236, 0.607, 14.661], [-4.99, 1.176, 14.915], [-10.787, 1.152, 14.986], [-2.513, 4.871, 15.16], [-8.272, 4.846, 15.182], [-5.376, 5.616, 15.505], [-11.167, 5.598, 15.543], [-2.121, 2.622, 15.695], [-7.87, 2.624, 15.741], [-10.134, 3.194, 16.026], [-4.355, 3.2, 15.974], [-0.843, 3.768, 16.299], [-6.597, 3.78, 16.304], [-3.321, 0.786, 16.44], [-9.101, 0.782, 16.495], [-0.453, 1.54, 16.851], [-6.2, 1.539, 16.836], [-3.722, 5.229, 17.018], [-9.496, 5.229, 17.043], [-1.473, 5.808, 17.323], [-7.24, 5.809, 17.322], [-10.771, 6.38, 17.63], [-4.989, 6.378, 17.604], [-2.507, 3.393, 17.788], [-8.277, 3.404, 17.81], [-11.17, 4.153, 18.181], [-5.386, 4.152, 18.158], [-2.111, 1.171, 18.344], [-7.881, 1.176, 18.348], [-10.133, 1.749, 18.657], [-4.354, 1.74, 18.624], [-0.835, 2.318, 18.942], [-6.605, 2.318, 18.925], [-3.315, 5.997, 19.108], [-9.1, 6.006, 19.122], [-0.441, 0.103, 19.51], [-6.21, 0.092, 19.476], [-3.719, 3.765, 19.646], [-9.501, 3.78, 19.677], [-1.468, 4.346, 19.973], [-7.247, 4.352, 19.956], [-10.772, 4.935, 20.273], [-4.993, 4.922, 20.237], [-2.487, 1.937, 20.438], [-8.282, 1.959, 20.437], [-11.176, 2.713, 20.849], [-5.387, 2.694, 20.778], [-2.102, 6.375, 20.998], [-7.891, 6.391, 20.97]]}, "structure_relaxed_in_r2scan": {"lattice_angstrom": [[0.0, 6.662, 0.0], [-11.539, 0.0, 0.0], [2.067, 1.435, 36.331]], "species": ["V", "V", "B", "B", "V", "V", "V", "V", "B", "B", "V", "V", "B", "B", "V", "V", "V", "V", "B", "B", "V", "V", "V", "V", "Si", "Si", "V", "Si", "Si", "Si", "Si", "Si", "Si", "Si", "Si", "Si", "Si", "Si", "Si", "Si", "Si", "Si", "Si", "Si", "Si", "Si", "Si", "Si", "Si", "Si", "Si", "Si", "Si", "Si", "Si", "Si", "Si", "Si", "Si", "Si", "Si", "Si", "Si", "Si", "Si", "Si", "Si", "Si", "Si", "Si", "Si", "Si", "Si", "Si", "Si", "Si", "Si", "Si", "Si", "Si", "Si", "Si", "Si", "Si", "Si", "Si", "Si", "Si", "Si", "Si", "Si", "Si", "Si", "Si", "Si", "Si", "Si", "Si", "Si", "Si", "Si", "Si", "Si", "Si", "Si", "Si", "Si", "Si", "Si", "Si", "Si", "V", "Si", "Si", "Si", "Si", "Si", "V", "Si", "Si", "Si", "Si", "V", "V", "V", "V", "B", "B", "V", "V", "B", "B", "V", "V", "V", "V", "B", "B", "V", "V", "B", "B", "V", "V", "V", "V", "B", "B", "V", "V", "B", "B", "V", "V", "V", "V", "B", "B", "V", "V", "B", "B", "V", "V", "V", "V", "B", "B", "V", "V", "B", "B", "V", "V", "V", "V", "B", "B", "V", "V", "B", "B", "V", "V", "V", "V", "B", "B"], "cartesian_positions_angstrom": [[-6.437, 5.532, -15.09], [-0.679, 5.548, -15.04], [-8.693, 6.114, -14.784], [-2.917, 6.106, -14.724], [-5.406, 3.093, -14.628], [-11.211, 3.125, -14.609], [-8.323, 3.89, -14.245], [-2.524, 3.875, -14.2], [-5.795, 0.876, -14.088], [-0.04, 0.925, -14.002], [-9.338, 1.482, -13.753], [-3.525, 1.455, -13.646], [-7.104, 2.038, -13.52], [-1.301, 2.081, -13.416], [-10.39, 5.741, -13.343], [-4.608, 5.716, -13.313], [-7.438, 6.524, -12.982], [-1.656, 6.488, -12.853], [-4.272, 3.428, -12.771], [-10.008, 3.476, -12.804], [-6.438, 4.034, -12.584], [-0.574, 4.134, -12.323], [-5.532, 1.572, -12.04], [-11.201, 1.78, -11.974], [-8.62, 4.776, -11.832], [-2.86, 4.569, -11.755], [-8.252, 2.457, -11.673], [-9.379, 0.352, -11.39], [-5.733, 5.78, -11.108], [-3.531, 0.192, -11.082], [-3.849, 2.642, -10.818], [-0.131, 6.175, -10.814], [-10.327, 3.676, -10.559], [-1.532, 2.81, -10.481], [-7.273, 0.687, -10.323], [-6.242, 3.24, -10.298], [-3.77, 6.672, -8.502], [-0.02, 6.589, -8.384], [-9.706, 3.366, -8.261], [-1.862, 3.299, -8.213], [-7.668, 0.055, -8.131], [-5.794, 3.359, -8.066], [-3.801, 4.482, -7.519], [-9.674, 1.114, -7.507], [-1.902, 1.066, -7.487], [-5.671, 1.086, -7.453], [-7.758, 4.459, -7.446], [-11.56, 4.46, -7.399], [-5.77, 1.11, -5.104], [-7.693, 4.442, -5.104], [-1.923, 1.11, -5.104], [-3.846, 4.442, -5.104], [-9.616, 1.11, -5.104], [0.0, 4.442, -5.104], [-3.846, 2.221, -4.318], [-5.77, 5.552, -4.318], [0.0, 2.221, -4.318], [-1.923, 5.552, -4.318], [-7.693, 2.221, -4.318], [-9.616, 5.552, -4.318], [-3.846, 2.221, -1.963], [-5.77, 5.552, -1.963], [0.0, 2.221, -1.963], [-1.923, 5.552, -1.963], [-7.693, 2.221, -1.963], [-9.616, 5.552, -1.963], [-1.923, 3.331, -1.178], [-3.846, 6.662, -1.178], [-9.616, 3.331, -1.178], [0.0, 6.662, -1.178], [-5.77, 3.331, -1.178], [-7.693, 6.662, -1.178], [-1.923, 3.331, 1.178], [-3.846, 6.662, 1.178], [-9.616, 3.331, 1.178], [0.0, 6.662, 1.178], [-5.77, 3.331, 1.178], [-7.693, 6.662, 1.178], [0.0, 4.442, 1.963], [-1.923, 1.11, 1.963], [-7.693, 4.442, 1.963], [-9.616, 1.11, 1.963], [-3.846, 4.442, 1.963], [-5.77, 1.11, 1.963], [0.0, 4.442, 4.318], [-1.923, 1.11, 4.318], [-7.693, 4.442, 4.318], [-9.616, 1.11, 4.318], [-3.846, 4.442, 4.318], [-5.77, 1.11, 4.318], [-9.616, 5.552, 5.104], [0.0, 2.221, 5.104], [-5.77, 5.552, 5.104], [-7.693, 2.221, 5.104], [-1.923, 5.552, 5.104], [-3.846, 2.221, 5.104], [-5.672, 5.629, 7.406], [-0.089, 2.182, 7.428], [-7.664, 2.215, 7.466], [-9.572, 5.616, 7.496], [-1.896, 5.466, 7.523], [-3.758, 2.219, 7.508], [-9.671, 3.313, 7.983], [-5.719, 3.378, 8.061], [-7.557, 0.008, 8.329], [-0.012, 0.002, 8.33], [-3.76, -0.007, 8.383], [-1.883, 3.265, 8.508], [-10.025, 3.719, 10.196], [-5.736, 4.028, 10.261], [-0.941, 0.13, 10.585], [-3.143, 1.57, 10.56], [-6.954, 6.523, 10.675], [-4.436, 5.981, 10.781], [-10.145, 5.938, 10.962], [-7.964, 4.278, 11.129], [-2.998, 3.913, 11.336], [-0.56, 4.406, 11.6], [-5.023, 2.62, 11.956], [-10.625, 2.458, 12.058], [-1.447, 1.912, 12.235], [-7.408, 1.943, 12.286], [-2.532, 6.207, 12.441], [-8.313, 6.258, 12.646], [-5.418, 0.359, 12.844], [-11.182, 0.264, 12.924], [-7.892, 4.059, 13.153], [-2.125, 4.109, 13.177], [-10.157, 4.613, 13.355], [-4.394, 4.671, 13.331], [-0.848, 5.209, 13.65], [-6.613, 5.219, 13.645], [-3.348, 2.265, 13.82], [-9.133, 2.238, 13.966], [-0.471, 3.014, 14.243], [-6.211, 3.012, 14.251], [-3.746, 6.693, 14.314], [-9.533, 6.678, 14.408], [-1.507, 0.598, 14.617], [-7.257, 0.597, 14.662], [-5.009, 1.18, 14.925], [-10.807, 1.146, 14.98], [-2.532, 4.875, 15.154], [-8.294, 4.839, 15.175], [-5.39, 5.616, 15.511], [-11.182, 5.592, 15.536], [-2.142, 2.615, 15.697], [-7.889, 2.617, 15.736], [-10.152, 3.192, 16.017], [-4.376, 3.2, 15.98], [-0.861, 3.766, 16.296], [-6.618, 3.779, 16.292], [-3.354, 0.78, 16.443], [-9.125, 0.779, 16.487], [-0.47, 1.543, 16.845], [-6.219, 1.54, 16.843], [-3.744, 5.231, 17.015], [-9.516, 5.228, 17.027], [-1.492, 5.809, 17.311], [-7.263, 5.809, 17.311], [-10.79, 6.383, 17.615], [-5.012, 6.38, 17.597], [-2.523, 3.391, 17.778], [-8.296, 3.404, 17.793], [-11.185, 4.153, 18.173], [-5.409, 4.156, 18.152], [-2.129, 1.172, 18.333], [-7.902, 1.174, 18.339], [-10.151, 1.752, 18.643], [-4.376, 1.75, 18.612], [-0.851, 2.325, 18.93], [-6.629, 2.327, 18.914], [-3.338, 6.002, 19.091], [-9.124, 6.008, 19.104], [-0.462, 0.106, 19.494], [-6.23, 0.104, 19.468], [-3.738, 3.774, 19.63], [-9.518, 3.785, 19.66], [-1.488, 4.352, 19.961], [-7.264, 4.362, 19.94], [-10.792, 4.94, 20.253], [-5.014, 4.935, 20.226], [-2.505, 1.944, 20.416], [-8.3, 1.966, 20.412], [-11.189, 2.716, 20.826], [-5.4, 2.715, 20.763], [-2.121, 6.387, 20.98], [-7.911, 6.402, 20.953]]}}, {"contact_face": "(101)", "contact_strains_percent": [3.4, 1.2], "area_angstrom2": 76.9, "formula": "B33Si97V55", "electron_barrier_eV": 0.4, "hole_barrier_eV": 0.72, "interface_energy_J_per_m2": 1.48, "k_mesh": [4, 2, 1], "largest_force_eV_per_angstrom": 0.099, "relaxation_settled": true, "thickest_mixed_layer_angstrom": 1.0, "contact_atoms": 88, "contact_atoms_over_3.6_angstrom_from_the_semiconductors": 44, "structure_from_the_learned_potential": {"lattice_angstrom": [[0.0, 6.662, 0.0], [-11.539, 0.0, 0.0], [2.934, -1.926, 36.231]], "species": ["V", "V", "V", "V", "B", "B", "V", "V", "B", "B", "V", "V", "V", "V", "B", "B", "V", "V", "B", "B", "V", "V", "V", "B", "V", "Si", "Si", "Si", "V", "Si", "V", "Si", "Si", "Si", "Si", "Si", "Si", "Si", "Si", "Si", "Si", "Si", "Si", "Si", "Si", "Si", "Si", "Si", "Si", "Si", "Si", "Si", "Si", "Si", "Si", "Si", "Si", "Si", "Si", "Si", "Si", "Si", "Si", "Si", "Si", "Si", "Si", "Si", "Si", "Si", "Si", "Si", "Si", "Si", "Si", "Si", "Si", "Si", "Si", "Si", "Si", "Si", "Si", "Si", "Si", "Si", "Si", "Si", "Si", "Si", "Si", "Si", "Si", "Si", "Si", "Si", "Si", "Si", "Si", "Si", "Si", "Si", "Si", "Si", "Si", "Si", "Si", "Si", "Si", "Si", "Si", "Si", "Si", "Si", "Si", "Si", "Si", "Si", "Si", "Si", "V", "Si", "Si", "Si", "Si", "V", "V", "V", "V", "B", "B", "V", "V", "B", "B", "V", "V", "V", "V", "B", "B", "V", "V", "B", "B", "V", "V", "V", "V", "B", "B", "V", "V", "B", "B", "V", "V", "V", "V", "B", "B", "V", "V", "B", "B", "V", "V", "V", "V", "B", "B", "V", "V", "B", "B", "V", "V", "V", "V", "B", "B", "V", "V", "B", "B"], "cartesian_positions_angstrom": [[-8.707, 6.5, -15.578], [-2.953, 6.502, -15.534], [-5.828, 5.777, -15.193], [-0.07, 5.722, -15.193], [-9.096, 2.036, -15.038], [-3.341, 2.062, -14.978], [-1.1, 1.472, -14.682], [-6.862, 1.521, -14.662], [-10.38, 0.898, -14.411], [-4.63, 0.94, -14.348], [-7.884, 3.938, -14.352], [-2.133, 3.902, -14.297], [-10.729, 3.117, -13.96], [-4.972, 3.183, -13.9], [-7.524, 6.132, -13.673], [-1.729, 6.068, -13.649], [-9.737, 5.478, -13.421], [-3.995, 5.604, -13.287], [-6.213, 5.04, -13.171], [-0.408, 4.91, -13.141], [-8.761, 1.271, -12.922], [-2.994, 1.316, -12.894], [-0.065, 0.423, -12.561], [-9.05, 3.49, -12.546], [-5.917, 0.587, -12.444], [-6.931, 2.907, -12.404], [-0.973, 2.768, -12.385], [-3.233, 3.687, -11.94], [-7.821, 5.15, -11.671], [-2.132, 6.047, -11.588], [-10.679, 4.211, -11.361], [-5.413, 4.966, -11.27], [-9.721, 6.485, -11.123], [-5.018, 2.479, -10.813], [-4.098, 0.27, -10.685], [-8.596, 3.023, -10.554], [-7.578, 0.819, -10.528], [-1.403, 3.988, -10.335], [-0.264, 6.159, -10.211], [-5.699, 3.21, -8.442], [-9.619, 3.342, -8.383], [-3.892, 6.659, -8.313], [-7.673, 0.03, -8.287], [-1.9, 3.378, -8.156], [-0.042, 0.015, -8.012], [-7.636, 4.406, -7.589], [-3.887, 4.428, -7.507], [-9.598, 1.144, -7.471], [-1.996, 1.129, -7.454], [-5.77, 1.1, -7.44], [-11.492, 4.425, -7.392], [-5.77, 1.11, -5.104], [-7.693, 4.442, -5.104], [-1.923, 1.11, -5.104], [-3.846, 4.442, -5.104], [-9.616, 1.11, -5.104], [0.0, 4.442, -5.104], [-3.846, 2.221, -4.318], [-5.77, 5.552, -4.318], [0.0, 2.221, -4.318], [-1.923, 5.552, -4.318], [-7.693, 2.221, -4.318], [-9.616, 5.552, -4.318], [-3.846, 2.221, -1.963], [-5.77, 5.552, -1.963], [0.0, 2.221, -1.963], [-1.923, 5.552, -1.963], [-7.693, 2.221, -1.963], [-9.616, 5.552, -1.963], [-1.923, 3.331, -1.178], [-3.846, 6.662, -1.178], [-9.616, 3.331, -1.178], [0.0, 6.662, -1.178], [-5.77, 3.331, -1.178], [-7.693, 6.662, -1.178], [-1.923, 3.331, 1.178], [-3.846, 6.662, 1.178], [-9.616, 3.331, 1.178], [0.0, 6.662, 1.178], [-5.77, 3.331, 1.178], [-7.693, 6.662, 1.178], [0.0, 4.442, 1.963], [-1.923, 1.11, 1.963], [-7.693, 4.442, 1.963], [-9.616, 1.11, 1.963], [-3.846, 4.442, 1.963], [-5.77, 1.11, 1.963], [0.0, 4.442, 4.318], [-1.923, 1.11, 4.318], [-7.693, 4.442, 4.318], [-9.616, 1.11, 4.318], [-3.846, 4.442, 4.318], [-5.77, 1.11, 4.318], [-9.616, 5.552, 5.104], [0.0, 2.221, 5.104], [-5.77, 5.552, 5.104], [-7.693, 2.221, 5.104], [-1.923, 5.552, 5.104], [-3.846, 2.221, 5.104], [-0.005, 2.217, 7.413], [-5.747, 5.621, 7.444], [-7.673, 2.168, 7.445], [-9.602, 5.547, 7.48], [-1.985, 5.555, 7.477], [-3.796, 2.213, 7.55], [-5.77, 3.392, 8.092], [-9.601, 3.298, 8.139], [-0.043, 6.633, 8.185], [-1.85, 3.363, 8.315], [-7.668, 6.617, 8.346], [-3.863, 0.01, 8.44], [-6.639, 3.52, 10.21], [-10.078, 2.984, 10.384], [-0.18, 6.426, 10.499], [-0.994, 3.233, 10.535], [-7.456, 6.573, 10.746], [-3.963, 0.24, 10.88], [-9.698, 0.772, 11.202], [-5.073, 2.303, 11.375], [-1.858, 1.302, 11.596], [-7.704, 2.157, 11.843], [-3.318, 3.894, 12.23], [-9.244, 4.059, 12.272], [-6.805, 4.617, 12.412], [-0.972, 4.602, 12.47], [-5.782, 0.264, 12.701], [-11.523, 0.19, 12.826], [-2.938, 6.133, 13.095], [-8.642, 6.228, 13.132], [-6.113, 2.396, 13.338], [-0.346, 2.407, 13.382], [-3.893, 1.856, 13.539], [-9.709, 1.879, 13.554], [-1.664, 1.303, 13.796], [-7.432, 1.304, 13.865], [-4.949, 4.269, 14.115], [-10.744, 4.243, 14.155], [-7.83, 3.49, 14.442], [-2.072, 3.472, 14.475], [-4.562, 6.491, 14.555], [-10.314, 6.482, 14.619], [-6.804, 5.909, 14.844], [-1.049, 5.906, 14.884], [-3.288, 5.348, 15.172], [-9.044, 5.345, 15.19], [-5.77, 1.66, 15.379], [-0.016, 1.646, 15.411], [-2.892, 0.904, 15.735], [-8.653, 0.91, 15.76], [-0.409, 3.885, 15.965], [-6.174, 3.895, 15.932], [-3.926, 3.317, 16.215], [-9.693, 3.31, 16.231], [-1.681, 2.73, 16.531], [-7.446, 2.744, 16.516], [-10.724, 5.721, 16.716], [-4.957, 5.737, 16.688], [-2.077, 4.974, 17.077], [-7.84, 4.971, 17.069], [-10.329, 1.28, 17.264], [-4.554, 1.286, 17.247], [-1.041, 0.703, 17.555], [-6.807, 0.707, 17.539], [-3.283, 0.141, 17.84], [-9.056, 0.133, 17.847], [-0.01, 3.114, 18.036], [-5.773, 3.12, 18.01], [-2.885, 2.365, 18.392], [-8.661, 2.36, 18.391], [-0.404, 5.34, 18.588], [-6.171, 5.343, 18.565], [-3.923, 4.779, 18.863], [-9.698, 4.765, 18.877], [-1.675, 4.2, 19.171], [-7.445, 4.191, 19.156], [-10.734, 0.498, 19.351], [-4.948, 0.506, 19.336], [-2.073, 6.416, 19.736], [-7.844, 6.401, 19.713], [-10.332, 2.737, 19.893], [-4.548, 2.754, 19.858], [-1.042, 2.17, 20.213], [-6.804, 2.158, 20.161], [-3.27, 1.6, 20.468], [-9.058, 1.573, 20.465]]}, "structure_relaxed_in_r2scan": {"lattice_angstrom": [[0.0, 6.662, 0.0], [-11.539, 0.0, 0.0], [2.921, -1.939, 36.195]], "species": ["V", "V", "V", "V", "B", "B", "V", "V", "B", "B", "V", "V", "V", "V", "B", "B", "V", "V", "B", "B", "V", "V", "V", "B", "V", "Si", "Si", "Si", "V", "Si", "V", "Si", "Si", "Si", "Si", "Si", "Si", "Si", "Si", "Si", "Si", "Si", "Si", "Si", "Si", "Si", "Si", "Si", "Si", "Si", "Si", "Si", "Si", "Si", "Si", "Si", "Si", "Si", "Si", "Si", "Si", "Si", "Si", "Si", "Si", "Si", "Si", "Si", "Si", "Si", "Si", "Si", "Si", "Si", "Si", "Si", "Si", "Si", "Si", "Si", "Si", "Si", "Si", "Si", "Si", "Si", "Si", "Si", "Si", "Si", "Si", "Si", "Si", "Si", "Si", "Si", "Si", "Si", "Si", "Si", "Si", "Si", "Si", "Si", "Si", "Si", "Si", "Si", "Si", "Si", "Si", "Si", "Si", "Si", "Si", "Si", "Si", "Si", "Si", "Si", "V", "Si", "Si", "Si", "Si", "V", "V", "V", "V", "B", "B", "V", "V", "B", "B", "V", "V", "V", "V", "B", "B", "V", "V", "B", "B", "V", "V", "V", "V", "B", "B", "V", "V", "B", "B", "V", "V", "V", "V", "B", "B", "V", "V", "B", "B", "V", "V", "V", "V", "B", "B", "V", "V", "B", "B", "V", "V", "V", "V", "B", "B", "V", "V", "B", "B"], "cartesian_positions_angstrom": [[-8.706, 6.509, -15.565], [-2.95, 6.52, -15.529], [-5.813, 5.799, -15.171], [-0.065, 5.736, -15.184], [-9.091, 2.041, -15.03], [-3.327, 2.089, -14.973], [-1.082, 1.484, -14.681], [-6.854, 1.534, -14.665], [-10.37, 0.909, -14.393], [-4.62, 0.965, -14.353], [-7.872, 3.938, -14.334], [-2.117, 3.901, -14.284], [-10.716, 3.136, -13.95], [-4.974, 3.204, -13.905], [-7.503, 6.144, -13.667], [-1.723, 6.096, -13.679], [-9.721, 5.487, -13.393], [-3.998, 5.602, -13.316], [-6.214, 5.043, -13.155], [-0.414, 4.911, -13.146], [-8.735, 1.273, -12.935], [-2.98, 1.32, -12.91], [-0.073, 0.405, -12.564], [-9.04, 3.469, -12.522], [-5.898, 0.621, -12.453], [-6.913, 2.932, -12.376], [-0.956, 2.757, -12.346], [-3.227, 3.71, -11.914], [-7.832, 5.18, -11.657], [-2.129, 6.067, -11.623], [-10.681, 4.256, -11.35], [-5.404, 4.985, -11.266], [-9.722, 6.539, -11.098], [-4.966, 2.491, -10.775], [-4.089, 0.288, -10.698], [-8.574, 3.015, -10.544], [-7.515, 0.844, -10.546], [-1.418, 4.013, -10.316], [-0.266, 6.176, -10.217], [-5.71, 3.196, -8.436], [-9.65, 3.32, -8.372], [-3.901, 6.647, -8.314], [-7.676, -0.008, -8.312], [-1.918, 3.366, -8.143], [-0.049, 0.0, -8.009], [-7.657, 4.374, -7.586], [-3.897, 4.421, -7.499], [-9.595, 1.121, -7.477], [-2.003, 1.113, -7.453], [-5.784, 1.08, -7.437], [-11.514, 4.414, -7.391], [-5.77, 1.11, -5.104], [-7.693, 4.442, -5.104], [-1.923, 1.11, -5.104], [-3.846, 4.442, -5.104], [-9.616, 1.11, -5.104], [0.0, 4.442, -5.104], [-3.846, 2.221, -4.318], [-5.77, 5.552, -4.318], [0.0, 2.221, -4.318], [-1.923, 5.552, -4.318], [-7.693, 2.221, -4.318], [-9.616, 5.552, -4.318], [-3.846, 2.221, -1.963], [-5.77, 5.552, -1.963], [0.0, 2.221, -1.963], [-1.923, 5.552, -1.963], [-7.693, 2.221, -1.963], [-9.616, 5.552, -1.963], [-1.923, 3.331, -1.178], [-3.846, 6.662, -1.178], [-9.616, 3.331, -1.178], [0.0, 6.662, -1.178], [-5.77, 3.331, -1.178], [-7.693, 6.662, -1.178], [-1.923, 3.331, 1.178], [-3.846, 6.662, 1.178], [-9.616, 3.331, 1.178], [0.0, 6.662, 1.178], [-5.77, 3.331, 1.178], [-7.693, 6.662, 1.178], [0.0, 4.442, 1.963], [-1.923, 1.11, 1.963], [-7.693, 4.442, 1.963], [-9.616, 1.11, 1.963], [-3.846, 4.442, 1.963], [-5.77, 1.11, 1.963], [0.0, 4.442, 4.318], [-1.923, 1.11, 4.318], [-7.693, 4.442, 4.318], [-9.616, 1.11, 4.318], [-3.846, 4.442, 4.318], [-5.77, 1.11, 4.318], [-9.616, 5.552, 5.104], [0.0, 2.221, 5.104], [-5.77, 5.552, 5.104], [-7.693, 2.221, 5.104], [-1.923, 5.552, 5.104], [-3.846, 2.221, 5.104], [0.015, 2.202, 7.42], [-5.736, 5.611, 7.448], [-7.656, 2.147, 7.446], [-9.593, 5.544, 7.483], [-1.958, 5.552, 7.476], [-3.774, 2.189, 7.552], [-5.745, 3.375, 8.074], [-9.579, 3.286, 8.134], [-0.026, 6.626, 8.226], [-1.831, 3.357, 8.309], [-7.657, 6.596, 8.369], [-3.842, -0.02, 8.45], [-6.64, 3.439, 10.185], [-10.051, 2.966, 10.374], [-0.18, 6.323, 10.544], [-0.974, 3.22, 10.533], [-7.484, 6.613, 10.775], [-3.966, 0.2, 10.893], [-9.74, 0.754, 11.217], [-5.076, 2.288, 11.409], [-1.887, 1.294, 11.615], [-7.732, 2.167, 11.841], [-3.33, 3.906, 12.2], [-9.281, 4.12, 12.242], [-6.791, 4.645, 12.366], [-0.937, 4.614, 12.43], [-5.784, 0.27, 12.702], [-11.538, 0.211, 12.854], [-2.921, 6.128, 13.117], [-8.629, 6.268, 13.161], [-6.126, 2.418, 13.335], [-0.348, 2.452, 13.392], [-3.899, 1.887, 13.572], [-9.722, 1.9, 13.547], [-1.675, 1.324, 13.79], [-7.429, 1.324, 13.876], [-4.959, 4.277, 14.109], [-10.747, 4.272, 14.148], [-7.829, 3.527, 14.424], [-2.079, 3.52, 14.456], [-4.563, 6.493, 14.55], [-10.308, 6.502, 14.621], [-6.81, 5.932, 14.858], [-1.05, 5.934, 14.9], [-3.295, 5.353, 15.177], [-9.05, 5.36, 15.187], [-5.771, 1.666, 15.365], [-0.017, 1.658, 15.404], [-2.91, 0.919, 15.724], [-8.668, 0.927, 15.756], [-0.411, 3.902, 15.95], [-6.179, 3.909, 15.92], [-3.933, 3.337, 16.212], [-9.696, 3.321, 16.216], [-1.686, 2.749, 16.511], [-7.451, 2.758, 16.498], [-10.723, 5.731, 16.703], [-4.95, 5.747, 16.678], [-2.072, 4.982, 17.07], [-7.842, 4.976, 17.065], [-10.332, 1.292, 17.252], [-4.558, 1.297, 17.236], [-1.04, 0.716, 17.546], [-6.808, 0.71, 17.525], [-3.285, 0.148, 17.822], [-9.056, 0.14, 17.828], [-0.015, 3.126, 18.019], [-5.783, 3.128, 17.995], [-2.895, 2.376, 18.375], [-8.664, 2.366, 18.377], [-0.404, 5.352, 18.572], [-6.171, 5.344, 18.552], [-3.928, 4.788, 18.851], [-9.696, 4.769, 18.857], [-1.679, 4.205, 19.15], [-7.447, 4.191, 19.141], [-10.73, 0.505, 19.32], [-4.951, 0.513, 19.306], [-2.068, 6.425, 19.709], [-7.839, 6.406, 19.692], [-10.336, 2.734, 19.878], [-4.554, 2.755, 19.842], [-1.046, 2.173, 20.182], [-6.809, 2.155, 20.146], [-3.27, 1.6, 20.446], [-9.06, 1.573, 20.441]]}}], "notes_on_the_results": {"notes": ["in 1 of its 2 cells the two crystals have mixed, so the interface isn't abrupt: the barrier there is that of the mixed layer found, and not of the contact's own crystal and face, and the interface energy includes the heat of that reaction, as far as this thin cell and short search let it go", "the search could add or remove atoms at the chemical potentials given, as if from a reservoir, and the interface energy includes what that gained; had the two crystals been their only source, with pure elements left over, the same cells would give 1.91 J/m², or less if those elements reacted in turn"]}, "run_times": ["structure search with the learned potential PET-MAD, 2 runs (185 to 188 atoms): 770 to 1,079 s each on 16 vCPUs (AMD EPYC, Intel Xeon).", "r²SCAN relaxation in our DFT code, 2 runs (185 to 188 atoms): 186 to 189 s each on 16 vCPUs (Intel Xeon).", "r²SCAN single point in our DFT code (188 atoms): 905 s on 16 vCPUs (Intel Xeon).", "r²SCAN single point in our DFT code (185 atoms): 104 s on 16 vCPUs (AMD EPYC)."]}